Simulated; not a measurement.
{"property": "how strain changes a hop's barrier", "host": "monoclinic HfO2", "formula": "HfO2", "defect": "F on a site of O paired with a vacancy of O", "symbol": "F_O–v_O", "method": "Plane-wave PAW DFT, in a supercell of 144 sites with one k-point away from Γ, Gaussian smearing of 0.01 eV and no symmetry, at 0 K and without vibrations, dispersion or spin–orbit coupling. The starts are the lowest form and the highest saddle of the lowest path for long-range travel that a search with elastic bands had found in r²SCAN, without strain and with an older build. That path keeps the vacancy within 4.2 Å of the guest. r²SCAN relaxed the atoms to 0.005 eV/Å without strain, and to 0.01 at each strain of the series. The saddle, to twice those forces, came from a minimum-mode search that tested its curvature and order once but not its ends, and was mostly followed by relaxations across that mode and our own Newton steps along it. HSE06, PBEsol and DD-r²SCAN each moved the atoms again, without strain. Each method has its own lattice and elastic constants, and its cutoff's middle is 570 eV in r²SCAN, 510 eV in HSE06, 510 eV in PBEsol and 570 eV in DD-r²SCAN. DD-r²SCAN is a dielectric-dependent global hybrid on r²SCAN, whose 22.0% of exact exchange is the inverse of r²SCAN's optical permittivity. Each relaxed cell was searched for lower electronic states. A strained one starts from the unstrained structure and magnetic order, so another form may come lower under strain. Dipoles come from the stress less the perfect supercell's, averaged over the defect's own symmetry. Charged formation energies have Kumagai and Oba's correction, with r²SCAN's static permittivity and its slope in the strain. Their dipoles take the band edge's own slope, in place of the program's estimated offset. A barrier is a plain difference of energies.", "known_error": "This kind missed its check against measurements. The main methods missed five measured migration volumes, all small, by 93% of their mean size on average. Only one was in a host with a gap, germanium, where r²SCAN has the right sign but over twice the size. No saddle's anisotropy was checked. A migration volume can depend on the supercell's size, mostly in oxides and Ge. In r²SCAN a larger supercell changed 13 of 77 migration volumes by over 10% and 0.5 Å³, with a median of 19% among those. Ten of them were among the 32 in oxides, and two among the five in Ge.", "definitions": "Strain and stress are positive in tension. The conventional cell's a lies along x and its b in the plane of x and y, and tensors are listed as xx, yy, zz, yz, xz and xy. The elastic dipole is minus the formation energy's slope in the strain, with the atoms' chemical potentials fixed. The relaxation volume is that energy's slope in the pressure, where 1 Å³ is 6.24 meV/GPa. It's the crystal's change of volume at a fixed number of sites. An atom's listed neighbours are only its nearest, and may leave out bonds that are over about a tenth longer. So these volumes and the series leave out the new site that a vacancy's atom may take elsewhere, which its formation volume and enthalpy would include. A charged defect's values depend on where its electrons go, and have the Fermi level tied to the valence band's top unless they name the conduction band. Where a strain splits either edge, dipoles and slopes take its mean. The barrier is the saddle's energy over the lowest form's, which needn't lie beside it, and leaves out the defect's formation. The migration dipole is the saddle's less the mean over the lowest form's orientations, and a positive migration volume means that pressure raises the barrier. Under biaxial strain the crystal is a film on the named plane with a free face, and under uniaxial stress a bar along the named direction with free sides, both by linear elasticity.", "notes": ["Another form lay within 0.15 eV of the lowest, and could fall below it under strain.", "Another path's top lay within 0.15 eV of this saddle, and could come lower under strain.", "This charge needn't be the stable one at a given Fermi level.", "Without strain, one such path runs only within one plane, or any equivalent one, and the search found none as low that spreads further.", "PBEsol has no value for the saddle, since its spin was shared out differently.", "DD-r²SCAN has no value for the saddle, since its spin was shared out differently.", "In r²SCAN the search for lower electronic states lowered the saddle by 0.04 eV, and the values are for that lower state.", "At a biaxial strain of +2% in r²SCAN, the saddle may have changed its form, as an atom moved 0.36 Å."], "host_crystal": {"space_group": "P2_1/c", "a_b_c_Å": {"r²SCAN": [5.113, 5.182, 5.295], "HSE06": [5.127, 5.174, 5.302], "PBEsol": [5.096, 5.177, 5.271], "DD-r²SCAN": [5.102, 5.164, 5.274]}, "β_in_r²SCAN_degrees": 99.5, "volume_per_atom_Å3": {"r²SCAN": 11.53, "HSE06": 11.56, "PBEsol": 11.43, "DD-r²SCAN": 11.42}, "bulk_modulus_GPa": {"r²SCAN": 195, "HSE06": 209, "PBEsol": 185, "DD-r²SCAN": 202}, "elastic_constants_in_r²SCAN_GPa": {"C11": 346, "C12": 180, "C13": 97, "C15": 48, "C22": 431, "C23": 173, "C25": -9, "C33": 280, "C35": 8, "C44": 96, "C46": -11, "C55": 100, "C66": 142}, "band_gap_eV": {"r²SCAN": 4.59, "HSE06": 5.72, "PBEsol": 3.97, "DD-r²SCAN": 6.59}, "gap_under_pressure_meV_per_GPa": {"r²SCAN": 5.4, "HSE06": 0.4, "PBEsol": 9.3, "DD-r²SCAN": 7.8}}, "lowest_form": {"charge": 1, "net_spin_μB": 0, "structure_in_r²SCAN": {"point_group_within_0.1_Å": "1", "in_words": "One F has 3 Hf at 2.17 to 2.26 Å and 2 O at 2.47 to 2.54 Å, and lies on a site of O, which in the perfect crystal has 3 neighbours at a mean 2.08 Å. A site of O, which in the perfect crystal has 4 neighbours at a mean 2.20 Å, is empty, with 4 Hf at 2.03 to 2.26 Å from its middle.", "nearest_atoms_Å": ["F -1.63 1.11 0.36", "Hf 0.19 -0.07 0.63", "Hf 2.28 -2.60 1.05", "Hf -2.91 2.70 1.10", "Hf 0.47 -2.15 -1.98", "Hf -2.43 0.40 -1.63", "Hf 2.72 0.46 -1.57", "O -3.88 1.57 -0.56", "O -0.67 -0.61 -1.24"]}, "Bader_charges_and_volumes_in_r²SCAN": "F -0.81 e and 11.4 Å³; the perfect host's Hf +2.73 e and 9.8 Å³; the perfect host's O -1.36 e and 12.4 Å³", "elastic_dipole_eV": {"r²SCAN": [-3.1, -0.2, -1.7, 0.0, 1.1, -2.1], "HSE06": [-2.7, -0.2, -0.4, 0.1, 1.0, -2.1], "PBEsol": [-3.6, 0.0, -2.7, 0.1, 1.4, -2.2], "DD-r²SCAN": [-3.4, -0.3, -1.8, 0.0, 1.2, -2.2]}, "relaxation_volume_Å3": {"r²SCAN": -2.0, "HSE06": -1.2, "PBEsol": -2.9, "DD-r²SCAN": -2.2}, "relaxation_volume_with_the_Fermi_level_at_the_conduction_band_Å3": {"r²SCAN": -1.2, "HSE06": -1.1, "PBEsol": -1.4, "DD-r²SCAN": -0.9}}, "saddle": {"charge": 1, "net_spin_μB": 0, "structure_in_r²SCAN": {"point_group_within_0.1_Å": "1", "in_words": "One F has 3 Hf at 2.14 to 2.26 Å and 1 O at 2.50 Å, and lies on a site of O, which in the perfect crystal has 3 neighbours at a mean 2.08 Å. One O lies between the sites, with 1 Hf at 1.91 Å and 1 Hf at 2.27 Å. A site of O, which in the perfect crystal has 3 neighbours at a mean 2.08 Å, is empty, with 1 Hf at 1.82 Å, 1 Hf at 2.01 Å and 1 Hf at 2.21 Å from its middle. A site of O, which in the perfect crystal has 3 neighbours at a mean 2.08 Å, is empty, with 3 Hf at 2.11 to 2.25 Å from its middle. The largest moments, in μB, are 0.14 on Hf, -0.12 on Hf, 0.12 on Hf and -0.10 on Hf.", "nearest_atoms_Å": ["F -0.63 0.26 1.67", "O 0.47 -0.03 -0.67", "Hf 1.38 2.05 -0.73", "Hf -1.40 -0.30 -0.38", "Hf 1.59 -2.99 -0.77", "Hf 1.23 -0.76 1.96", "Hf -0.99 1.86 -2.94", "Hf -1.89 1.94 2.38", "O -2.88 0.83 0.75"]}, "Bader_charges_and_volumes_in_r²SCAN": "F -0.82 e and 11.6 Å³; O -1.45 e and 14.9 Å³", "elastic_dipole_eV": {"r²SCAN": [-1.4, -3.3, -2.7, 1.3, 4.0, -5.0], "HSE06": [-1.1, -3.0, -1.9, 1.5, 4.0, -5.4]}, "relaxation_volume_Å3": {"r²SCAN": -2.6, "HSE06": -1.9}, "relaxation_volume_with_the_Fermi_level_at_the_conduction_band_Å3": {"r²SCAN": -1.7, "HSE06": -1.8}}, "hop": {"largest_moves_between_its_ends": "O by (0.6, -2.5, 0.9) Å", "barrier_eV": {"r²SCAN": 2.93, "HSE06": 3.09}, "migration_dipole_eV": {"r²SCAN": [1.7, -3.1, -1.0, 1.3, 2.9, -5.0], "HSE06": [1.6, -2.8, -1.5, 1.5, 3.0, -5.4]}, "migration_volume_Å3": {"r²SCAN": -0.6, "HSE06": -0.7}, "slopes_of_the_barrier": {"meV_per_%_of_biaxial_strain": {"(0 0 1)": {"r²SCAN": 13, "HSE06": 8}}, "meV_per_%_of_strain_under_uniaxial_stress": {"[1 0 0]": {"r²SCAN": -16, "HSE06": -15}}}, "classical_rates_with_an_assumed_prefactor_of_1e13_per_s": {"at_400_°C": {"log10_of_hops_per_s": {"r²SCAN": -8.9, "HSE06": -10.1}, "factor_at_1_GPa_of_pressure": {"r²SCAN": 1.1, "HSE06": 1.1}, "range_of_the_methods_in_decades": 1.2}, "at_1000_°C": {"log10_of_hops_per_s": {"r²SCAN": 1.4, "HSE06": 0.8}, "factor_at_1_GPa_of_pressure": {"r²SCAN": 1.0, "HSE06": 1.0}, "range_of_the_methods_in_decades": 0.6}}}, "agreement_of_the_methods": "Each of the defect's volumes and slopes has 2 to 4 methods. Of the 7 that aren't close to zero, they agree on every sign, and their range is a median 28% of the largest size.", "series_in_r²SCAN": {"hydrostatic_pressure": {"volume_change_%": [-1.5, 0.0, 1.5], "pressure_GPa": [2.81, 0.0, -3.03], "lowest_form": {"mean_distance_from_F_to_its_3_nearest_Hf_Å": [2.199, 2.206, 2.216], "mean_distance_from_an_empty_site_of_O_to_its_neighbours_Å": [2.158, 2.174, 2.189]}, "saddle": {"mean_distance_from_F_to_its_3_nearest_Hf_Å": [2.198, 2.206, 2.218], "mean_distance_from_an_empty_site_of_O_to_its_neighbours_less_any_that_has_left_its_site_Å": [2.083, 2.09, 2.099]}, "barrier_eV": [2.926, 2.927, 2.939]}, "biaxial_strain_on_(0 0 1)": {"strain_%": [-2.0, -1.0, 0.0, 1.0, 2.0], "stress_GPa": [-8.93, -4.41, 0.0, 4.25, 8.31], "volume_change_per_unit_strain": 1.05, "lowest_form": {"mean_distance_from_F_to_its_3_nearest_Hf_Å": [2.188, 2.196, 2.206, 2.216, 2.227], "mean_distance_from_an_empty_site_of_O_to_its_neighbours_Å": [2.156, 2.164, 2.174, 2.183, 2.192]}, "saddle": {"mean_distance_from_F_to_its_3_nearest_Hf_Å": [2.179, 2.194, 2.206, 2.22, 2.242], "mean_distance_from_an_empty_site_of_O_to_its_neighbours_less_any_that_has_left_its_site_Å": [2.05, 2.072, 2.09, 2.106, 2.128]}, "barrier_eV": [2.848, 2.904, 2.927, 2.929, 2.888]}, "uniaxial_stress_along_[1 0 0]": {"strain_%": [-1.0, 0.0, 1.0], "stress_GPa": [-2.36, 0.0, 2.48], "volume_change_per_unit_strain": 0.52, "lowest_form": {"mean_distance_from_F_to_its_3_nearest_Hf_Å": [2.205, 2.206, 2.208], "mean_distance_from_an_empty_site_of_O_to_its_neighbours_Å": [2.17, 2.174, 2.177]}, "saddle": {"mean_distance_from_F_to_its_3_nearest_Hf_Å": [2.205, 2.206, 2.208], "mean_distance_from_an_empty_site_of_O_to_its_neighbours_less_any_that_has_left_its_site_Å": [2.091, 2.09, 2.091]}, "barrier_eV": [2.943, 2.927, 2.91]}}, "run_times": ["r²SCAN relaxation and search for lower states of the perfect supercell, in the DFT code (144 atoms): 178 s on 16 vCPUs (AMD EPYC).", "r²SCAN relaxation and search for lower states, in the DFT code (143 atoms): 272 s on 16 vCPUs (AMD EPYC).", "r²SCAN relaxations and searches for lower states under strain of the perfect supercell, in the DFT code, 3 runs (144 atoms): 237 to 475 s each on 16 vCPUs (AMD EPYC).", "r²SCAN relaxations and searches for lower states under strain, in the DFT code (143 atoms): 1,752 s on 16 vCPUs (AMD EPYC).", "r²SCAN saddle search and search for lower states, in the DFT code (143 atoms): 2,676 s on 16 vCPUs (AMD EPYC).", "r²SCAN saddle searches and searches for lower states under strain, in the DFT code (143 atoms): 9,343 s on 16 vCPUs (AMD EPYC).", "HSE06 relaxation and search for lower states of the perfect supercell, in the DFT code (144 atoms): 42 s on one H200.", "HSE06 relaxation and search for lower states, in the DFT code (143 atoms): 41 s on one H200.", "HSE06 saddle search and search for lower states, in the DFT code (143 atoms): 445 s on one H100.", "PBEsol relaxation and search for lower states of the perfect supercell, in the DFT code (144 atoms): 105 s on 8 vCPUs (AMD EPYC).", "PBEsol relaxation and search for lower states, in the DFT code (143 atoms): 116 s on 8 vCPUs (AMD EPYC).", "PBEsol saddle search and search for lower states, in the DFT code (143 atoms): 1,484 s on 8 vCPUs (AMD EPYC).", "DD-r²SCAN relaxation and search for lower states of the perfect supercell, in the DFT code (144 atoms): 56 s on one H200.", "DD-r²SCAN relaxation and search for lower states, in the DFT code (143 atoms): 176 s on one H200.", "DD-r²SCAN saddle search and search for lower states, in the DFT code (143 atoms): 454 s on one H200."]}